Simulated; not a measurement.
{"property": "how strain changes a hop's barrier", "host": "zinc-blende AlAs", "formula": "AlAs", "defect": "an interstitial Cr", "symbol": "Cr_i", "method": "Plane-wave PAW DFT, in a supercell of 256 sites with one k-point away from Γ, Gaussian smearing of 0.01 eV and no symmetry, at 0 K and without vibrations, dispersion or spin–orbit coupling. The starts are the lowest form and the highest saddle of the lowest path for long-range travel that a search with elastic bands had found in r²SCAN, without strain and with an older build. r²SCAN relaxed the atoms to 0.005 eV/Å without strain, and to 0.01 at each strain of the series. The saddle, to twice those forces, came from a minimum-mode search that tested its curvature and order once but not its ends, and was mostly followed by relaxations across that mode and our own Newton steps along it. HSE06 and PBEsol each moved the atoms again, without strain. Each method has its own lattice and elastic constants, and its cutoff's middle is 570 eV in r²SCAN, 390 eV in HSE06 and 390 eV in PBEsol. Each relaxed cell was searched for lower electronic states, with an open shell's net spin held. A strained one starts from the unstrained structure and magnetic order, so another form may come lower under strain. Dipoles come from the stress less the perfect supercell's, averaged over the defect's own symmetry. Charged formation energies have Kumagai and Oba's correction, with r²SCAN's static permittivity and its slope in the strain. Their dipoles take the band edge's own slope, in place of the program's estimated offset. A barrier is a plain difference of energies.", "known_error": "This kind missed its check against measurements. The main methods missed five measured migration volumes, all small, by 93% of their mean size on average. Only one was in a host with a gap, germanium, where r²SCAN has the right sign but over twice the size. No saddle's anisotropy was checked. A migration volume can depend on the supercell's size, mostly in oxides and Ge. In r²SCAN a larger supercell changed 13 of 77 migration volumes by over 10% and 0.5 Å³, with a median of 19% among those. Ten of them were among the 32 in oxides, and two among the five in Ge.", "definitions": "Strain and stress are positive in tension. The conventional cell's a lies along x and its b in the plane of x and y, and tensors are listed as xx, yy, zz, yz, xz and xy. The elastic dipole is minus the formation energy's slope in the strain, with the atoms' chemical potentials fixed. The relaxation volume is that energy's slope in the pressure, where 1 Å³ is 6.24 meV/GPa. It's the crystal's change of volume at a fixed number of sites. An atom's listed neighbours are only its nearest, and may leave out bonds that are over about a tenth longer. A charged defect's values depend on where its electrons go, and have the Fermi level tied to the valence band's top unless they name the conduction band. Where a strain splits either edge, dipoles and slopes take its mean. The barrier is the saddle's energy over the lowest form's, which needn't lie beside it, and leaves out the defect's formation. The migration dipole is the saddle's less the mean over the lowest form's orientations, and a positive migration volume means that pressure raises the barrier. Under biaxial strain the crystal is a film on the named plane with a free face, and under uniaxial stress a bar along the named direction with free sides, both by linear elasticity. Slopes are for the printed orientation under each equivalent plane or direction. The series takes at each sign the one that lowers the energy most, as if the defect could turn, and does so for the form and the saddle separately, so it gives the easiest copy of this hop, which needn't be enough for long-range travel. The barrier's slopes hold only while a strain splits the lowest form's orientations by less than kT.", "notes": ["This charge needn't be the stable one at a given Fermi level."], "host_crystal": {"space_group": "F-43m", "a_b_c_Å": {"r²SCAN": [5.679, 5.679, 5.679], "HSE06": [5.683, 5.683, 5.683], "PBEsol": [5.674, 5.674, 5.674]}, "volume_per_atom_Å3": {"r²SCAN": 22.89, "HSE06": 22.94, "PBEsol": 22.84}, "bulk_modulus_GPa": {"r²SCAN": 76, "HSE06": 76, "PBEsol": 72}, "elastic_constants_in_r²SCAN_GPa": {"C11": 116, "C12": 55, "C44": 58}, "band_gap_eV": {"r²SCAN": 1.81, "HSE06": 2.09, "PBEsol": 1.34}, "gap_under_pressure_meV_per_GPa": {"r²SCAN": -19.6, "HSE06": -21.4, "PBEsol": -23.3}}, "lowest_form": {"charge": 1, "net_spin_μB": 5, "structure_in_r²SCAN": {"point_group_within_0.04_Å": "-43m", "in_words": "One Cr lies between the sites, with 4 As at 2.54 Å and 6 Al at 2.90 Å. The largest moments, in μB, are 3.83 on Cr, 0.14 on As, 0.13 on As and 0.13 on As.", "nearest_atoms_Å": ["Cr 0.00 0.00 0.00", "As 1.47 -1.47 -1.47", "As 1.47 1.47 1.47", "As -1.47 1.47 -1.47", "As -1.47 -1.47 1.47", "Al 0.00 0.00 2.90", "Al -2.90 0.00 0.00", "Al 2.90 0.00 0.00", "Al 0.00 -2.90 0.00", "Al 0.00 2.90 0.00", "Al 0.00 0.00 -2.90"]}, "Bader_charges_and_volumes_in_r²SCAN": "Cr +0.69 e and 14.0 Å³; the perfect host's Al +2.11 e and 7.2 Å³; the perfect host's As -2.11 e and 38.6 Å³", "elastic_dipole_eV": {"r²SCAN": [4.7, 4.7, 4.7, 0.0, 0.0, 0.0], "HSE06": [4.9, 4.9, 4.9, 0.0, 0.0, 0.0], "PBEsol": [3.5, 3.5, 3.5, 0.0, 0.0, 0.0]}, "relaxation_volume_Å3": {"r²SCAN": 9.9, "HSE06": 10.4, "PBEsol": 7.8}, "relaxation_volume_with_the_Fermi_level_at_the_conduction_band_Å3": {"r²SCAN": 6.7, "HSE06": 6.9, "PBEsol": 4.1}}, "saddle": {"charge": 1, "net_spin_μB": 5, "structure_in_r²SCAN": {"point_group_within_0.04_Å": "3m", "in_words": "One Cr lies between the sites, with 3 As at 2.48 Å and 3 Al at 2.56 Å. The largest moments, in μB, are 3.90 on Cr, 0.13 on As, 0.13 on As and 0.13 on As.", "nearest_atoms_Å": ["Cr 0.00 0.00 0.00", "As -0.72 -2.26 0.72", "As 2.26 0.72 0.72", "As -0.72 0.72 -2.26", "Al 0.82 -0.82 2.29", "Al -2.29 -0.82 -0.82", "Al 0.82 2.29 -0.82"]}, "Bader_charges_and_volumes_in_r²SCAN": "Cr +0.51 e and 15.1 Å³", "elastic_dipole_eV": {"r²SCAN": [7.5, 7.5, 7.5, -1.2, 1.2, 1.2], "HSE06": [7.4, 7.4, 7.4, -1.3, 1.3, 1.3], "PBEsol": [6.4, 6.4, 6.4, -0.9, 0.9, 0.9]}, "relaxation_volume_Å3": {"r²SCAN": 15.8, "HSE06": 15.7, "PBEsol": 14.2}, "relaxation_volume_with_the_Fermi_level_at_the_conduction_band_Å3": {"r²SCAN": 12.7, "HSE06": 12.3, "PBEsol": 10.4}}, "hop": {"largest_moves_between_its_ends": "Cr by (-1.4, 1.4, 1.4) Å", "barrier_eV": {"r²SCAN": 0.73, "HSE06": 0.71, "PBEsol": 0.77}, "migration_dipole_eV": {"r²SCAN": [2.8, 2.8, 2.8, -1.2, 1.2, 1.2], "HSE06": [2.5, 2.5, 2.5, -1.3, 1.3, 1.3], "PBEsol": [2.9, 2.9, 2.9, -0.9, 0.9, 0.9]}, "migration_volume_Å3": {"r²SCAN": 5.9, "HSE06": 5.4, "PBEsol": 6.4}, "slopes_of_the_barrier": {"meV_per_%_of_biaxial_strain": {"(0 0 1), (0 1 0), (1 0 0)": {"r²SCAN": -29, "HSE06": -27, "PBEsol": -29}}, "meV_per_%_of_strain_under_uniaxial_stress": {"[1 1 0], [0 1 -1], [1 0 1]": {"r²SCAN": -26, "HSE06": -26, "PBEsol": -23}, "[1 -1 0], [1 0 -1], [0 1 1]": {"r²SCAN": -3, "HSE06": 0, "PBEsol": -4}}}, "classical_rates_with_an_assumed_prefactor_of_1e13_per_s": {"at_400_°C": {"log10_of_hops_per_s": {"r²SCAN": 7.5, "HSE06": 7.7, "PBEsol": 7.3}, "factor_at_1_GPa_of_pressure": {"r²SCAN": 0.53, "HSE06": 0.56, "PBEsol": 0.5}, "range_of_the_methods_in_decades": 0.4}}}, "agreement_of_the_methods": "Each of the defect's volumes and slopes has 3 methods. Of the 7 that aren't close to zero, they agree on every sign, and their range is a median 15% of the largest size.", "series_in_r²SCAN": {"hydrostatic_pressure": {"volume_change_%": [-1.5, 0.0, 1.5], "pressure_GPa": [1.17, 0.0, -1.1], "lowest_form": {"mean_distance_from_Cr_to_its_4_nearest_As_Å": [2.532, 2.541, 2.55]}, "saddle": {"mean_distance_from_Cr_to_its_3_nearest_As_Å": [2.472, 2.482, 2.491]}, "barrier_eV": [0.774, 0.731, 0.69]}, "biaxial_strain_on_(0 0 1)_unless_another_is_named": {"strain_%": [-2.0, -1.0, 0.0, 1.0, 2.0], "stress_GPa": [-2.55, -1.23, 0.0, 1.15, 2.24], "volume_change_per_unit_strain": 1.05, "lowest_form": {"mean_distance_from_Cr_to_its_4_nearest_As_Å": [2.528, 2.535, 2.541, 2.548, 2.554]}, "saddle": {"mean_distance_from_Cr_to_its_3_nearest_As_Å": [2.467, 2.475, 2.482, 2.488, 2.495]}, "barrier_eV": [0.788, 0.76, 0.731, 0.701, 0.67]}, "uniaxial_stress_along_[1 1 0]_unless_another_is_named": {"strain_%": [-1.0, 0.0, 1.0], "stress_GPa": [-1.2, 0.0, 1.15], "volume_change_per_unit_strain": 0.52, "lowest_form": {"mean_distance_from_Cr_to_its_4_nearest_As_Å": [2.538, 2.541, 2.544]}, "saddle": {"direction": ["[1 -1 0]", null, "[1 1 0]"], "mean_distance_from_Cr_to_its_3_nearest_As_Å": [2.48, 2.482, 2.487]}, "barrier_eV": [0.733, 0.731, 0.706]}}, "run_times": ["r²SCAN relaxation and search for lower states of the perfect supercell, in the DFT code (256 atoms): 209 s on 32 vCPUs (AMD EPYC).", "r²SCAN relaxation and search for lower states, in the DFT code (257 atoms): 730 s on 32 vCPUs (AMD EPYC 9755).", "r²SCAN relaxations and searches for lower states under strain of the perfect supercell, in the DFT code, 4 runs (256 atoms): 354 to 927 s each on 32 vCPUs (AMD EPYC).", "r²SCAN relaxations and searches for lower states under strain, in the DFT code (257 atoms): 5,173 s on 32 vCPUs (Intel Xeon 6975P-C).", "r²SCAN saddle search and search for lower states, in the DFT code (257 atoms): 3,637 s on 32 vCPUs (Intel Xeon 6975P-C).", "r²SCAN saddle searches and searches for lower states under strain, in the DFT code (257 atoms): 5,711 s on 32 vCPUs (Intel Xeon 6975P-C).", "HSE06 relaxation and search for lower states of the perfect supercell, in the DFT code (256 atoms): 62 s on one H200.", "HSE06 relaxation and search for lower states, in the DFT code (257 atoms): 71 s on one H100.", "HSE06 saddle search and search for lower states, in the DFT code (257 atoms): 93 s on one H100.", "PBEsol relaxation and search for lower states of the perfect supercell, in the DFT code (256 atoms): 256 s on 16 vCPUs (AMD EPYC).", "PBEsol relaxation and search for lower states, in the DFT code (257 atoms): 662 s on 16 vCPUs (AMD EPYC 9755).", "PBEsol saddle search and search for lower states, in the DFT code (257 atoms): 886 s on 16 vCPUs (AMD EPYC 9755)."]}